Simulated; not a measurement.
{"formula": "C14H12N2O5S", "space_group": "P2_1", "property": "orbital make-up of the electronic states", "method": {"name": "r²SCAN+rVV10, with Löwdin's projections of the states", "program": "our DFT code", "known_error": "In our tests on 61 crystals, our DFT code and VASP agreed within 0.05 eV on a centre and 1 point on a share nine times in ten, but another choice of orbitals often changes a share by 10 to 60% of itself, and typically moves a centre by 0.1 eV, or by 0.3 for an early metal's d and 0.7 for a metal's p."}, "notes": ["Our DFT code projects the states on free atoms' orbitals, made orthogonal by Löwdin's method, and our own script averages over energy, so counts and shares are approximate.", "A shell's centre is the mean energy of the middle 80% of its filled states, over all its element's atoms, and its marks are the means around their 10% and 90% points. Its count includes its share of the bonds, so a formally empty shell has one too.", "Energies are from the valence-band top, and states are counted down to −12 eV. A shell may have gaps between its marks, so its centre is a mean and needn't be a level. Weight in a distant band can pull a mark far out, and the centre too.", "The shares of the highest filled and the lowest empty state are means over any states that are degenerate with them. Those within 0.3 eV can differ, since a flatter band nearby can outweigh that state.", "The rest of the states lies in shells that aren't named, such as most elements' outer s, or in no orbital, as between the atoms.", "The remaining notes are on the crystal's structure and ground state.", "In a crystal of molecules, the gap in r²SCAN+rVV10 was typically 35 to 45% narrower than by G₀W₀ in our tests."], "caution": "Some of these results are doubtful; see the notes after them.", "structure": {"cell": {"a": 10.515, "b": 5.077, "c": 12.501, "beta": 102.55}, "sites": [["C", "2a", 0.0343, -0.048, 0.2851], ["C", "2a", 0.1268, 0.236, 0.4413], ["C", "2a", 0.1261, 0.1668, 0.333], ["C", "2a", 0.2059, 0.4376, 0.4921], ["C", "2a", 0.207, 0.2992, 0.2757], ["C", "2a", 0.2484, 0.3309, 0.8669], ["C", "2a", 0.2769, 0.6661, 0.0252], ["C", "2a", 0.2926, 0.2162, 0.7802], ["C", "2a", 0.285, 0.5662, 0.4334], ["C", "2a", 0.2873, 0.5, 0.326], ["C", "2a", 0.313, 0.5451, 0.9265], ["C", "2a", 0.4014, 0.3176, 0.7491], ["C", "2a", 0.4217, 0.643, 0.8922], ["C", "2a", 0.4645, 0.5344, 0.8042], ["H", "2a", 0.0383, 0.0516, 0.1223], ["H", "2a", 0.0633, 0.134, 0.485], ["H", "2a", 0.1725, 0.6867, 1.0176], ["H", "2a", 0.2052, 0.4957, 0.5751], ["H", "2a", 0.2071, 0.2487, 0.1915], ["H", "2a", 0.24, 0.0517, 0.7366], ["H", "2a", 0.3136, 0.5438, 0.0974], ["H", "2a", 0.3225, 0.8592, 0.0407], ["H", "2a", 0.351, 0.606, 0.2838], ["H", "2a", 0.4334, 0.232, 0.6802], ["H", "2a", 0.4725, 0.8101, 0.9359], ["H", "2a", 0.4531, 0.1198, 0.2225], ["O", "2a", 0.0207, 0.3176, 0.6582], ["O", "2a", 0.0782, -0.0487, 0.84], ["O", "2a", 0.097, 0.2331, 0.0048], ["O", "2a", 0.3673, 0.8325, 0.5818], ["O", "2a", 0.4294, 0.9079, 0.4306], ["N", "2a", 0.0144, 0.911, 0.1729], ["N", "2a", 0.3667, 0.7839, 0.4859], ["S", "2a", 0.1013, 0.2042, 0.8909]], "relaxed_in": "r²SCAN+rVV10", "starting_structure": "a measured one from the Crystallography Open Database"}, "values": {"filled_shells": {"C 2p": {"electrons_per_atom": 2.8, "centre_eV": -4.29, "lower_mark_eV": -9.0, "upper_mark_eV": -0.6}, "H 1s": {"electrons_per_atom": 0.7, "centre_eV": -5.27, "lower_mark_eV": -9.6, "upper_mark_eV": -2.6}, "O 2p": {"electrons_per_atom": 4.6, "centre_eV": -3.14, "lower_mark_eV": -7.4, "upper_mark_eV": -0.8}, "N 2p": {"electrons_per_atom": 2.9, "centre_eV": -6.07, "lower_mark_eV": -9.7, "upper_mark_eV": -1.3}, "S 3p": {"electrons_per_atom": 1.6, "centre_eV": -7.24, "lower_mark_eV": -10.5, "upper_mark_eV": -4.0}}, "shares_within_0.3_eV_of_the_valence_band_top_percent": {"C 2p": 86, "O 2p": 8, "H 1s": 4, "N 2p": 2, "the rest": 1}, "shares_within_0.3_eV_of_the_conduction_band_bottom_percent": {"O 2p": 39, "C 2p": 37, "N 2p": 21, "the rest": 3}, "shares_of_the_highest_filled_state_percent": {"C 2p": 90, "O 2p": 5, "H 1s": 3, "N 2p": 1, "the rest": 1}, "shares_of_the_lowest_empty_state_percent": {"C 2p": 40, "O 2p": 38, "N 2p": 19, "the rest": 3}}, "ground_state": {"method": "r²SCAN+rVV10", "program": "our DFT code", "energy_above_hull_meV_per_atom": 328, "magnetic_order": "none"}, "notes_on_the_results": {"notes": ["What a shell has below the lowest energy that is counted, as in the 2s bands of N, O and F, is left out, so its count can be short. That limit may run through a band here, so the marks and centres of S 3p may depend on it.", "The remaining notes are on the crystal's structure and ground state.", "Its volume ends 8% smaller than in the measured structure from which it began. The calculation leaves out thermal and zero-point expansion."]}, "run_times": {"this_property": ["Our DFT code, r²SCAN+rVV10 single point with density of states (68 atoms, 45 k-points, 330-point k-mesh for the density of states): 6.2 min on 16 vCPUs (Intel Xeon)."]}}